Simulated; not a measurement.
{"formula": "Ti4InC2S", "space_group": "P-6m2", "property": "plasma frequency and Fermi velocity", "method": {"name": "r²SCAN", "program": "The DFT code and BoltzTraP2 26.3.1", "known_error": "In our tests on 28 metals, its plasma frequencies missed the measured ones by 13% in the median and were mostly too high, most of all in the magnets Fe and FeSn, at 1.7 and 2.6 times the measured."}, "notes": ["BoltzTraP2 interpolated the bands from 425 irreducible k-points. The sums over the Fermi surface are at 300 K, without spin–orbit coupling. The plasma frequency is Drude's, unscreened. All electrons are taken to have one mean free path λ, which isn't calculated. Correlations that make electrons heavier are left out."], "structure": {"cell": {"a": 3.166, "c": 12.671}, "sites": [["Ti", "2g", 0, 0, 0.3659], ["Ti", "2h", "1/3", "2/3", 0.1902], ["In", "1a", 0, 0, 0], ["C", "2i", "2/3", "1/3", 0.2754], ["S", "1d", "1/3", "2/3", 0.5]], "relaxed_in": "r²SCAN", "starting_structure": "a calculated one from the Open Quantum Materials Database"}, "values": {"plasma_frequency_eV": 2.87, "rms_fermi_velocity_1e5_m_per_s": 4.08, "resistivity_times_mean_free_path_1e-16_ohm_m2": 25.1, "lowest_plasma_frequency_eV": 2.08, "highest_plasma_frequency_eV": 3.19, "resistivity_times_mean_free_path_along_best_axis_1e-16_ohm_m2": 19.8, "resistivity_times_mean_free_path_along_worst_axis_1e-16_ohm_m2": 53.9}, "ground_state": {"method": "r²SCAN", "program": "dft", "energy_above_hull_meV_per_atom": 0, "magnetic_order": "none"}, "notes_on_the_results": {"notes": ["The plasma frequency is 3.19 eV in the ab plane and 2.08 along c, with a root mean square of 2.87. On their own k-mesh, these sums have 0.26 states per eV and atom at the Fermi level.", "The resistivity times λ is 19.8 × 10⁻¹⁶ Ω m² in the ab plane and 53.9 along c, with a harmonic mean of 25.1."]}, "run_times": {"this_property": ["r²SCAN single point with band energies, 2 runs (8 atoms, 441 k-points): 14 s (bands at 81 k-points) and 26 s (bands at 192 k-points) on 4 vCPUs (AMD EPYC).", "r²SCAN single point with band energies, 3 runs (8 atoms, 441 k-points): from 12 s (bands at 425 k-points) to 13 s (bands at 320 k-points) on 16 vCPUs (AMD EPYC), summing to 37 s.", "BoltzTraP2, band interpolation and Boltzmann transport, 3 runs (8 atoms, 5 bands): from 6 s (81 irreducible k-points) to 8 s (425 irreducible k-points) on 4 vCPUs (AMD EPYC), summing to 21 s.", "Together these used 14 vCPU-minutes."]}}